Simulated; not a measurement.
{"property": "XPS core-level shifts at a defect", "host": "4H-SiC", "formula": "SiC", "space_group": "P6_3mc", "defect": "Al on a site of Si next to C on a site of Si", "symbol": "Al_Si–C_Si(-1)", "charge": -1, "series": ["Core-level shifts of Al in 4H-SiC", "Core-level shifts of the host's atoms around a guest on a site of Si next to C on a site of Si in 4H-SiC"], "method": "Every value is calculated by DFT, and not measured, in the plane-wave PAW program VASP 6.6.1. The cell has 160 sites, on a lattice from r²SCAN in our DFT code, with one mean-value k-point, a cutoff of 410 eV and the PAW files Al_GW, C and Si_GW. The start is the lowest state of this charge in an earlier search of many sites, shapes and spins, in r²SCAN and HSE06. Its relaxation is in the meta-GGA r²SCAN, as a closed shell. That state's bonds, charges and core levels are used to choose at most three atoms, within 5.5 Å of the defect. On that structure, r²SCAN, the screened hybrid HSE06 and the GGA PBEsol give each one's binding energy as the difference of two total energies (ΔSCF), without and with a whole core hole. Its electron leaves the cell, the valence electrons relax, and the atoms and the other core electrons are held. The hole has no spin, and there is no spin–orbit coupling. Such an energy holds a constant of the PAW file, so only its shift is given, from a reference in the same supercell. Our own code aligns each cell with the perfect one by its far atoms' core levels, and takes out the potential of a charged defect's images, as Kumagai and Oba's point charges (Phys. Rev. B 89, 195205) in the crystal's calculated static permittivity. Bader charges are from critic2, with the smooth valence density summed in the whole density's basins, so they can differ from all-electron ones. The warm-ups start from neutral atoms' density, which in a charged cell draws a harmless warning from VASP's mixer (BRMIX).", "definitions": "A positive shift is to a higher binding energy. It's that between two peaks of one sample, with one Fermi level, in the limit of few defects. A defect that moves the Fermi level also moves all the peaks together, which isn't counted. A charged defect's own potential is counted, with no screening by free carriers or by a nearby defect of the other sign. The initial-state part is from the Kohn–Sham core level in the ground state, and the screening part is the rest, which is negative where the electrons screen the hole better than at the reference. The final state is the one that an SCF with a closed shell reached, and there are no satellites, widths or intensities. Few atoms lie beside a dilute defect, so a shift doesn't show that its peak could be seen. A small v is a vacancy.", "lab_check": "This method missed its lab check, whose mark was a mean miss of 25%. On 36 shifts of a host's atom with one or two known bonds changed, r²SCAN's mean miss was 0.63 eV, or 56% of the measured shifts' mean size (59% in HSE06 and 52% in PBEsol). Of the 34 that were measured at 0.3 eV or more, it gave 33 the right sign and 1 almost no shift, but it gave the smaller shift of Si–H in silicon the wrong sign. All are lines of O, C, Si, Ge or As, so no metal's line was checked, and none was measured at a lone defect in a bulk crystal. They are of the same bond at a surface, at an interface or in a film, where its strain, screening and charge differ. Our shift was too large in 13 of the 14 where our defect was charged (mostly O–H), and too small in 15 of the 22 where it was neutral. On 6 shifts between two forms of a guest, mostly in heavily doped or implanted samples, r²SCAN's mean miss was 2.55 eV (89%), with every sign right. Most of that miss is from two shifts in SiO₂ between forms of opposite charge, which it made about 2.5 times too large.", "known_error": "In our tests in r²SCAN, a cell about twice as large moved 35 shifts at 16 charged defects by a mean 0.02 eV (1.5% of their mean size) and at most 0.08, and 12 shifts at 6 neutral ones by a mean 0.04 eV (6%) and at most 0.15, at a deep defect in silicon. A cutoff of 600 eV with harder PAW files for the light elements moved 20 shifts by a mean 0.01 eV (0.7%). Like atoms' core levels in the perfect cells differ by up to 0.04 eV, and mostly by under 0.01, so a shift of under 0.1 eV means little. Searching 61 defects again, with three times the random moves, found a lower state at 7 of their 183 stable charges (4%).", "notes": ["In our tests on a few gas molecules, the frozen core of this PAW file for Al put two Al 2p shifts a mean 0.15 eV (12%) off all-electron ΔSCF's in PySCF."], "lines": [{"line": "Al 2p", "atom": "Al2", "which": "the defect's own Al", "neighbours_in_r²SCAN": "4 C at 1.97 to 2.01 Å", "Bader_charge_in_r²SCAN_e": 2.29, "against": "the line of Al_Si(-1) in the same crystal", "shift_eV": {"r²SCAN": 0.01, "HSE06": 0.0, "PBEsol": 0.0}, "agreement_between_methods": "The three methods agree that it's within 0.1 eV of zero. They span 0.01 eV.", "parts_in_r²SCAN_eV": {"initial_state": 0.03, "screening": -0.02}, "alignment_and_images_included_in_r²SCAN_eV": -0.06, "reference_sites_in_r²SCAN": [{"neighbours": "4 C at 1.97 to 1.98 Å", "Bader_charge_e": 2.29}]}, {"line": "C 1s", "atom": "C1", "which": "part of the defect itself, on no site of C's own or sharing one", "neighbours_in_r²SCAN": "4 C at 1.63 to 1.69 Å", "Bader_charge_in_r²SCAN_e": 0.09, "against": "the mean line of C's sites in the perfect crystal", "shift_eV": {"r²SCAN": 2.94, "HSE06": 3.0, "PBEsol": 2.8}, "agreement_between_methods": "The three methods agree on the sign. They span 0.20 eV, or 7% of their mean size.", "parts_in_r²SCAN_eV": {"initial_state": 3.12, "screening": -0.18}, "alignment_and_images_included_in_r²SCAN_eV": -0.41, "reference_sites_in_r²SCAN": [{"share": 0.5, "neighbours": "4 Si at 1.88 to 1.90 Å", "Bader_charge_e": -2.73, "shift_from_the_mean_eV": -0.03}, {"share": 0.5, "neighbours": "4 Si at 1.89 Å", "Bader_charge_e": -2.73, "shift_from_the_mean_eV": 0.03}]}, {"line": "C 1s", "atom": "C7", "which": "of the C at and around the defect, the one with the largest negative initial-state shift, which is on or near a site of its own, 2.0 Å from the nearest part of the defect", "neighbours_in_r²SCAN": "3 Si at 1.84 to 1.85 Å and 1 Al at 1.97 Å", "Bader_charge_in_r²SCAN_e": -2.79, "against": "the line of C on the same kind of site in the perfect crystal", "shift_eV": {"r²SCAN": -1.11, "HSE06": -1.13, "PBEsol": -1.06}, "shift_from_the_mean_line_of_all_its_sites_eV": {"r²SCAN": -1.14, "HSE06": -1.15, "PBEsol": -1.09}, "agreement_between_methods": "The three methods agree on the sign. They span 0.07 eV, or 6% of their mean size.", "parts_in_r²SCAN_eV": {"initial_state": -1.14, "screening": 0.03}, "alignment_and_images_included_in_r²SCAN_eV": -0.4, "reference_sites_in_r²SCAN": [{"is_this_atom's": true, "share": 0.5, "neighbours": "4 Si at 1.88 to 1.90 Å", "Bader_charge_e": -2.73, "shift_from_the_mean_eV": -0.03}, {"share": 0.5, "neighbours": "4 Si at 1.89 Å", "Bader_charge_e": -2.73, "shift_from_the_mean_eV": 0.03}]}], "structure_in_r²SCAN": {"shape": "One C lies on a 4-fold site of Si, with 4 C at 1.63 to 1.69 Å. One Al lies on a 4-fold site of Si, with 4 C at 1.97 to 2.01 Å. Those two atoms are 3.05 Å apart. The site of Si that holds C is of kind 1 of 2, which has 4 C at 1.88 to 1.89 Å in the perfect crystal. The site of Si that holds Al is of kind 1 of 2, which has 4 C at 1.88 to 1.89 Å in the perfect crystal.", "largest_force_eV_per_Å": 0.02, "triplet_above_the_closed_shell_at_this_structure_and_k_point_eV": 2.9, "nearest_and_most_shifted_atoms": {"columns": "atom, x, y and z (Å from the defect's middle), Bader charge (e), and initial-state shift (eV; Al 2p, C 1s and Si 2p) from its own site in the perfect crystal, or for one of the defect's own atoms from its reference", "rows": ["C1 -1.523 0.012 0.000 +0.09 +3.12", "Al2 1.523 -0.012 0.000 +2.29 +0.03", "C3 -0.221 0.813 -0.570 -2.02 -0.33", "C4 -2.902 0.786 -0.546 -2.02 +0.40", "C5 -1.510 -1.586 -0.552 -2.02 +0.43", "C6 -1.511 -0.003 1.693 -2.03 +0.39", "C7 1.580 -1.871 -0.644 -2.79 -1.14", "C8 1.576 -0.004 1.977 -2.79 -1.09", "C9 3.162 0.919 -0.645 -2.78 -1.01", "Si10 -0.019 2.601 0.009 +2.71 -0.47", "Si11 -0.018 0.861 -2.459 +2.70 -0.45", "Si12 0.033 -2.625 0.006 +2.71 -0.44", "Si13 -3.014 2.627 0.015 +2.71 -0.26", "Si14 -3.013 0.860 -2.476 +2.70 -0.27", "Si15 0.029 -0.877 2.478 +2.70 -0.46", "Si16 -4.543 -0.017 0.019 +2.71 -0.30", "Si17 1.575 -1.797 -2.495 +2.73 -0.50", "Si18 1.571 1.758 2.531 +2.73 -0.49", "Si19 3.101 -2.676 0.001 +2.75 -0.51", "Si20 3.098 -0.888 2.533 +2.73 -0.49"]}, "references": {"Al_Si(-1)": "One Al lies on a 4-fold site of Si, with 4 C at 1.97 to 1.98 Å. The site of Si that holds Al is of kind 2 of 2, which has 4 C at 1.89 to 1.90 Å in the perfect crystal."}, "primitive_cell_Å": ["3.0779 0.0000 0.0000", "-1.5390 2.6655 0.0000", "0.0000 0.0000 10.0772"], "supercell_matrix": [[0, 4, 0], [2, -1, -1], [-5, -2, 0]], "nearest_image_Å": 12.3}, "run_times": ["r²SCAN relaxation in VASP, with core levels and a triplet's single point, 2 runs (160 atoms): 237 to 545 s each on 16 vCPUs (Intel Xeon).", "r²SCAN relaxation of the perfect cell in VASP, with core levels and Bader charges (160 atoms): 369 s on 16 vCPUs (AMD EPYC).", "r²SCAN single point in VASP, and its Bader charges in critic2, 3 runs (160 atoms): 228 to 369 s each on 16 vCPUs (AMD EPYC).", "r²SCAN single points without a core hole and with each, in VASP, from a semilocal warm-up, 3 runs (160 atoms): 347 to 752 s each on 16 vCPUs (AMD EPYC, Intel Xeon).", "HSE06 single point without a core hole, in VASP, from a semilocal warm-up, 3 runs (160 atoms): 610 to 800 s each on 16 vCPUs (AMD EPYC).", "HSE06 single point with a core hole, in VASP, from a semilocal warm-up, 6 runs (160 atoms): 391 to 755 s each on 16 vCPUs (AMD EPYC, Intel Xeon).", "PBEsol single points without a core hole and with each, in VASP, from a semilocal warm-up, 3 runs (160 atoms): 165 to 443 s each on 16 vCPUs (AMD EPYC, Intel Xeon).", "PBEsol single point without a core hole, in VASP, from a semilocal warm-up (160 atoms): 72 s on 16 vCPUs (AMD EPYC)."]}